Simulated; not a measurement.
{"formula": "Bi2Sb2Te3Se3", "space_group": "R3m", "property": "piezoelectric response", "method": {"name": "r²SCAN+rVV10, from the Berry phases and stresses of strained cells, the Born charges and the vibrations at Γ, at 0 K, with the response to a field in r²SCAN", "program": "dft", "known_error": "In our tests of r²SCAN on three crystals like wurtzite, d₃₃ was 2 to 20% from the measured one, and a soft crystal's coefficients, or those whose electrons' and atoms' parts largely cancel, can be much further off."}, "notes": ["The coefficients are the independent ones of one domain, in Voigt's notation, with x along a and y in the plane of a and b. e is for a held strain, and d for a free crystal. Both change sign in the inverted crystal.", "The remaining notes are on the crystal's structure and ground state.", "The ground state's two gaps alone don't show whether spin–orbit coupling has inverted the bands.", "Without spin–orbit coupling, the gap in r²SCAN+rVV10 of a compound of Pb, Bi or Po can be far wider than the real one, as it is in PbTe and Bi₂Te₃.", "With spin–orbit coupling a gap in r²SCAN+rVV10 is usually too narrow, unless the bands are inverted, so it needn't be nearer the real one than the gap without."], "caution": "Some of these results are doubtful; see the notes after them.", "values": {"largest_longitudinal_e_C_per_m2": 0.44, "largest_longitudinal_d_pC_per_N": 14.5, "largest_shear_d_pC_per_N": 24.8, "size_of_hydrostatic_d_pC_per_N": 11.0, "largest_longitudinal_g_mV_m_per_N": 78.8, "largest_thickness_coupling_k2_percent": 2.9, "largest_shear_thickness_coupling_k2_percent": 0.8, "largest_clamped_film_e31f_C_per_m2": 0.36, "largest_harvesting_figure_GPa": 0.16, "e_C_per_m2": {"e15": 0.3, "e22": 0.1, "e31": 0.1, "e33": 0.42}, "d_pC_per_N": {"d15": 22.6, "d22": 5.1, "d31": -1.7, "d33": 14.3}, "elastic_constants_GPa": {"C11": 81.7, "C12": 21.6, "C13": 18.7, "C33": 34.0, "C44": 17.1, "C14": 8.9}}, "structure": {"cell": {"a": 4.212, "c": 60.521}, "sites": [["Bi", "3a", 0, 0, 0], ["Bi", "3a", 0, 0, 0.4959], ["Sb", "3a", 0, 0, 0.1018], ["Sb", "3a", 0, 0, 0.6058], ["Te", "3a", 0, 0, 0.1924], ["Te", "3a", 0, 0, 0.4069], ["Te", "3a", 0, 0, 0.9106], ["Se", "3a", 0, 0, 0.3023], ["Se", "3a", 0, 0, 0.6919], ["Se", "3a", 0, 0, 0.7984]], "relaxed_in": "r²SCAN+rVV10", "starting_structure": "a calculated one from the Materials Project"}, "ground_state": {"method": "r²SCAN+rVV10", "program": "dft", "energy_above_hull_meV_per_atom": 2, "magnetic_order": "none"}, "notes_on_the_results": {"notes": ["The longitudinal e is largest in size along (x, y, z) = (0.00, 0.56, 0.83), at +0.44 C/m². Of that, +0.06 comes from the electrons with the atoms held, and +0.38 from the atoms' shifts.", "A plate's most nearly longitudinal thickness vibration has a coupling k² of up to 2.9%, with the plate's normal along c. Along it, the static permittivity with the cell held is 19.8, and the stiffness against stretching is 34 GPa. A shear thickness vibration's k² is up to 0.8%, with the normal along (x, y, z) = (0.00, −0.51, 0.86). Its motion is along (x, y, z) = (0.00, 0.59, 0.81), with an e of 0.23 C/m² in size and a stiffness at zero field of 16.7 GPa. The static permittivity along that normal is 43.1.", "In a film that its substrate holds in the plane, the transverse coefficient e₃₁,f, which is the charge on its faces for a stretch in the plane, is up to 0.36 C/m² in size, with the film's normal along (x, y, z) = (0.00, 0.98, 0.20). With that normal, e₃₁,f is −0.36 C/m² for a stretch along (x, y, z) = (1.00, 0.00, 0.00), against −0.08 for one across that. Of the −0.36, −0.13 comes from the electrons with the atoms held, and −0.23 from the atoms' shifts, to which the vibration at 73 cm⁻¹ (45% Se, 26% Sb, 18% Bi and 11% Te, by kinetic energy) gives −0.24. The harvesting figure e₃₁,f²/ε is up to 0.16 GPa, with the normal along (x, y, z) = (0.00, 0.45, 0.89), where e₃₁,f is 0.24 C/m² in size and the film's relative permittivity is 38.7.", "In size, the largest longitudinal d is 14.5 pC/N, along (x, y, z) = (0.00, 0.55, 0.83). The largest voltage coefficient g of a plate with electrodes on its faces, which is d over the free crystal's permittivity, both along its normal, is 78.8 mV m/N, along c. The largest shear coefficient of any cut is 24.8 pC/N in size, with the field along a, and the shear in a plane that contains the field. The hydrostatic coefficient, which is the polarisation that an equal pressure on all sides gives, is 11.0 pC/N in size. For a field along the polar axis, in whichever sense gives the larger result, the least of the three principal strain coefficients is −1.7 pC/N.", "A run warned that its k-mesh is coarse for the Berry phase, since the states at two neighbouring points overlap by only 0.65. So e and the figures that follow from it may be off, by an amount that we haven't tested.", "The lowest vibration at Γ, at 15 cm⁻¹, is too near zero to tell whether the crystal would distort.", "Spin–orbit coupling more than halves the gap in r²SCAN+rVV10, so these values, which leave it out, may be far off."]}, "run_times": {"this_property": ["r²SCAN+rVV10 finite-difference Γ-point phonons with their ground state (10 atoms, 169 k-points): 3.9 min on 16 vCPUs (Intel Xeon).", "r²SCAN DFPT permittivity and Born charges with their ground state (10 atoms, 169 k-points, further k-points of its own for the field's response): 7.4 min on 4 vCPUs (Intel Xeon 6975P-C).", "r²SCAN+rVV10 single point with Berry-phase polarisation, 4 runs (10 atoms, 11×11×11 k-mesh): 35 s to 1.9 min each on 16 vCPUs, summing to 6.0 min.", "r²SCAN+rVV10 single point with Berry-phase polarisation (10 atoms, 11×11×11 k-mesh): 7 s on one H100 GPU.", "Together these used 3.1 vCPU-hours and 7 s of an H100."]}}